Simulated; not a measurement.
{"formula": "NaSr3PdO6", "space_group": "R-3c", "property": "relaxed structure and formation energy", "method": {"name": "r²SCAN", "program": "dft", "known_error": "On oxides and halides in our tests, it missed measured formation enthalpies by 0.07 eV per atom and volumes by 1% on average. Its competing phases and elements may have used any of our builds. Put on one zero, their energies agreed within 0.13 meV per atom in nine of ten, but about one magnetic run in fifty ended in another state."}, "notes": ["A learned potential took the relaxation's first steps, and DFT finished it. No distortion of lower symmetry was looked for, except any that an order of spins or orbitals brings, so the crystal may be unstable against one.", "The hull is built from a list of measured and predicted phases of these elements, in the same method. Most of those were relaxed by a learned potential and then loosely by DFT, which in a few left the potential's cell as it was.", "In our tests the cohesive energies of 22 transition metals missed by 0.4 eV per atom on average, and a compound carries its elements' errors in proportion.", "The states at the Fermi level are averaged over about 0.1 eV.", "Our list of phases has no other structure of this formula, so none was compared.", "Without a U, r²SCAN can turn an insulating oxide or halide with moments into a metal.", "r²SCAN can give a metal moments that are too large, or that the real one lacks, and can choose the wrong order."], "caution": "Some of these results are doubtful; see the notes after them.", "values": {"formation_energy_eV_per_atom": -2.127, "energy_above_hull_meV_per_atom": 0, "cohesive_energy_eV_per_atom": 4.64, "band_gap_eV": 0.0, "states_at_fermi_level_per_eV_per_atom": 0.41, "unenhanced_sommerfeld_coefficient_mJ_per_K2_per_mol_of_atoms": 0.97, "density_g_per_cm3": 5.29, "volume_Å3_per_atom": 13.94, "magnetic_order": "ferromagnetic", "kind_of_order_is_decided_in_this_method": true, "net_moment_μB_per_formula_unit": 1.0, "dimensions_of_bonding": 3, "is_polar": false, "nearest_neighbours_Å": {"Pd–O": 2.0, "Na–O": 2.38, "Sr–O": 2.53}, "neighbours": {"Na": "6 O at 2.38 Å [distorted NaO₆ trigonal prism]", "Sr": "8 O at 2.53 to 2.73 Å", "Pd": "6 O at 2.00 Å [PdO₆ octahedron]", "O": "1 Pd at 2.00 Å, 1 Na at 2.38 Å and 4 Sr at 2.53 to 2.73 Å"}, "shortest_distances_of_other_pairs_Å": {"Na–Pd": 2.89, "Sr–Pd": 3.22, "Na–Sr": 3.46, "Sr–Sr": 3.62}, "lowest_mixture_of_other_formulas": [{"formula": "NaSr11Pd3O18", "space_group": "P321", "share_of_atoms": 0.75, "formation_energy_eV_per_atom": -2.335, "structure_is_by_analogy": true}, {"formula": "Na2PdO3", "space_group": "Fddd", "share_of_atoms": 0.136, "formation_energy_eV_per_atom": -1.252, "structure_is_by_analogy": true}, {"formula": "SrO2", "space_group": "C2/c", "share_of_atoms": 0.068, "formation_energy_eV_per_atom": -2.097, "structure_is_from": "OQMD"}, {"formula": "Na2O2", "space_group": "P-62m", "share_of_atoms": 0.045, "formation_energy_eV_per_atom": -1.196, "structure_is_from": "the Materials Project"}], "energy_above_that_mixture_meV_per_atom": -8}, "structure": {"cell": {"a": 9.581, "c": 11.572}, "sites": [["Na", "6a", 0, 0, 0.25], ["Sr", "18e", 0.3613, 0, 0.25], ["Pd", "6b", 0, 0, 0], ["O", "36f", 0.0229, 0.1804, 0.3993]], "relaxed_in": "r²SCAN", "before_relaxation": {"source": "a guess, made by putting other elements into another crystal's structure, and relaxing or resizing it with learned potentials", "space_group": "R-3c", "cell": {"a": 9.579, "c": 11.572}, "sites": [["Na", "6a", 0, 0, 0.25], ["Sr", "18e", 0.3634, 0, 0.25], ["Pd", "6b", 0, 0, 0], ["O", "36f", 0.0233, 0.1806, 0.3989]]}}, "notes_on_the_results": {"notes": ["Through its 6 O, Na shares faces with 2 Pd, edges with 9 Sr, and corners with 6 Sr. Through its 8 O, Sr shares faces with 4 Sr and 2 Pd, edges with 3 Na and 4 Sr, and corners with 2 Na, 4 Sr and 2 Pd. Through its 6 O, Pd shares faces with 2 Na and 6 Sr, and corners with 6 Sr.", "The formation energy is relative to bcc Na, fcc Sr (ferromagnetic in r²SCAN, unlike the real metal; the moments lower that metal by about 8 meV per Sr atom), fcc Pd (ferromagnetic in r²SCAN, unlike the real metal; the moments lower that metal by about 10 meV per Pd atom) and O₂ molecules.", "The SrO₂ in the mixture lies 9 meV per atom below a measured form, which is in space group I4/mmm (COD 1010114).", "The relaxed crystal is itself among the listed phases, one built by analogy with a form of NaBa₃PdO₆.", "The Pd ions lie on a symmetry axis and, by a rough count from the net moment, may have their d level partly filled. Uniform strains that split it led to no clearly lower state, but no run started from a Jahn–Teller distortion that alternates from ion to ion. So r²SCAN could have missed a gap that needs such a distortion, or an order of the orbitals or charges.", "Its Fermi level lies about 0.2 eV below a gap of about 2.1 eV, with 2 holes between them for every 22 atoms."]}, "run_times": {"relaxation_and_ground_state": ["The learned potential PET-MAD, first guess at the structure, which DFT may not use (22 atoms): 11 s on 4 vCPUs (Intel Xeon).", "r²SCAN single point, 4 runs (22 atoms): from 18 s (54 k-points, light settings) to 24 s (80 k-points, spin-polarised, light settings) on 4 vCPUs (Intel Xeon), summing to 86 s.", "r²SCAN single point, 12 runs (spin-polarised): from 14 s (44 atoms, 40 k-points, light settings) to 83 s (88 atoms, 32 k-points, light settings) on 16 vCPUs, summing to 7.3 min.", "r²SCAN relaxation, 8 runs (spin-polarised): from 20 s (22 atoms, 128 k-points, 4 steps) to 7.1 min (88 atoms, 128 k-points, 2 steps) on 16 vCPUs (Intel Xeon), summing to 26 min.", "r²SCAN single point with band energies, 2 runs (22 atoms, 8×8×8 k-mesh, spin-polarised): 36 s (bands at 3 k-points) and 84 s (bands at 100 k-points) on 16 vCPUs (Intel Xeon).", "Together these used 9.4 vCPU-hours."]}}